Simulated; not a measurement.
{"material": "amorphous Dy₀.₇Y₀.₃O₁.₅ on 3C-SiC", "family": "amorphous insulators on silicon, germanium and other cubic channels", "design": {"channel": "3C-SiC", "host": "Dy", "guest": "Y", "share": 0.3, "nitrogen": 0}, "what": "one periodic stack of amorphous Dy₀.₇Y₀.₃O₁.₅ and 3C-SiC(001), with two interfaces", "formula": "Dy21Y9C60O65Si70", "method": "A stack is periodic, with two abrupt interfaces on 3C-SiC(001), and has no native oxide, interlayer, hydrogen or fixed charge. Both of the channel's faces end in Si. The insulator has just enough extra anions to take the electrons of the faces' cut bonds. The insulator was melted and quenched between the faces by the learned potential PET-MAD, with every mass set to 25 u, under restraints that keep the channel whole, its back bonds free of anions, the anions apart and the film unpolarised. Then r²SCAN relaxed it for up to about eight steps at one k-point, with the channel's inner planes held, and lined up the two sides by the potentials at their atoms. The insulator's edges are medians over 6 cells of the glass alone, which PET-MAD quenched and r²SCAN relaxed. They are from PBE0 with 1/ε∞ of exact exchange, in one snapshot of PET-MAD's zero-point and 300 K vibrations. The channel's edges are HSE06's at r²SCAN's lattice, with the valence edge raised as spin–orbit coupling raises r²SCAN's. The code is our DFT code, but for the channel's lattice and spin–orbit shift and the glass's ε∞, which are VASP's.", "check_against_measurements": {"summary": "This method failed its check, against internal photoemission from one group on 12 channels and photoemission from seven groups on silicon. Between channels, a change in the insulator's conduction edge over the channel's valence edge was 0.68 eV off (root mean square), where 0.5 was allowed and predicting no change gives 0.70. A change of insulator was 0.69 eV off for electrons, against 0.64, and 0.87 for holes, against 0.92. Without silica, both were about twice as far off as predicting no change. Against internal photoemission, the conduction edges of insulators other than silica lay 0.5 eV too low on silicon, on average, and 0.5 eV too high on germanium. Barriers for holes were 0.7 eV too high on average, and Al₂O₃'s and HfO₂'s on silicon 0.9 to 2.3 eV too high. Nine of the alloy channels weren't compared, SiGe among them. The channel's gap, which the barrier for electrons subtracts, is unchecked, as are the density, the permittivity and the bonds.", "properties": {}}, "known_limit": "Where our DFT code holds a lanthanide's 4f shell in the core, it uses pslibrary's PAW files with an added f projector. That projector was set by agreement with VASP, so a repeat in VASP isn't wholly independent.", "caveats": ["The potential feels no long-range field, and it sets where the ions near the interface end up, and so the interface's dipole. Melting eight pairs again in r²SCAN moved their mean barriers by up to 0.7 eV, and the standard errors leave that out.", "A stack has a gap if r²SCAN gives it over 0.3 eV at its one k-point. The others are averaged in, and the mean is unsound if they are the majority.", "The learned potential treated Dy as Y. DFT has Dy with its 4f shell in the core, so the edges leave out any 4f levels.", "By our own rule, a cell is partly crystallised if its cations' strongest Bragg peak is over half a perfect crystal's. Glassy ones have 0.15 to 0.4 of it, and some lie between.", "The hybrid's gaps of these glasses can miss those of real films by about 2 eV either way. Silica's is 9.9 eV against a measured 8.9 (Afanas'ev and Stesmans, 2000)."], "this_stack": {"electron_barrier_ev": 2.338, "hole_barrier_ev": 0.846, "r2scan_gap_at_one_k_point_ev": 2.45}, "mean_of_all_stacks": {"electron_barrier_ev": 2.645, "hole_barrier_ev": 0.539, "percent_with_a_gap": 100.0}, "partly_crystallised": false, "strongest_bragg_peak_of_the_cations": 0.483, "mean_atom_of_the_channel_faces": {"bonds_to_insulator_anions": 2.0, "bonds_to_insulator_cations": 0.0, "bonds_along_the_face": 0.0, "share_with_under_four_bonds": 0.0}, "largest_force_left_ev_angstrom": 0.236, "quench_ps": 13.8, "structure_from_learned_potential": {"lattice_angstrom": [[8.708, 4.354, 0.0], [-4.354, 8.708, 0.0], [0.0, 0.0, 29.094]], "sites_fractional": [["Si", 0.0003, 0.0014, 0.44], ["Si", 0.277, 0.0936, 0.45], ["Si", 0.1868, 0.3956, 0.4429], ["Si", 0.4718, 0.491, 0.4491], ["Si", 0.3818, 0.7949, 0.4493], ["Si", 0.7242, 0.8991, 0.4617], ["Si", 0.6306, 0.2109, 0.4576], ["Si", 0.9109, 0.3031, 0.4427], ["Si", 0.8298, 0.5993, 0.4571], ["Si", 0.1066, 0.7034, 0.442], ["C", 0.2463, 0.2442, 0.4104], ["C", 0.3455, 0.9504, 0.4129], ["C", 0.4446, 0.6476, 0.4127], ["C", 0.5508, 0.3468, 0.4154], ["C", 0.653, 0.0478, 0.4199], ["C", 0.7512, 0.7464, 0.4196], ["C", 0.8536, 0.4567, 0.4119], ["C", 0.9517, 0.1525, 0.4069], ["C", 0.0519, 0.8505, 0.4068], ["C", 0.1481, 0.549, 0.408], ["Si", 0.101, 0.1994, 0.3712], ["Si", 0.2024, 0.9012, 0.372], ["Si", 0.3005, 0.5993, 0.3725], ["Si", 0.4023, 0.2963, 0.3749], ["Si", 0.5022, 0.0006, 0.3777], ["Si", 0.6011, 0.6992, 0.3774], ["Si", 0.699, 0.4027, 0.3755], ["Si", 0.7957, 0.0986, 0.3746], ["Si", 0.8956, 0.7979, 0.3744], ["Si", 0.9979, 0.5013, 0.3721], ["C", 0.15, 0.05, 0.3367], ["C", 0.45, 0.15, 0.3367], ["C", 0.35, 0.45, 0.3367], ["C", 0.65, 0.55, 0.3367], ["C", 0.55, 0.85, 0.3367], ["C", 0.85, 0.95, 0.3367], ["C", 0.75, 0.25, 0.3367], ["C", 0.05, 0.35, 0.3367], ["C", 0.95, 0.65, 0.3367], ["C", 0.25, 0.75, 0.3367], ["Si", 0.0, 0.0, 0.2993], ["Si", 0.3, 0.1, 0.2993], ["Si", 0.2, 0.4, 0.2993], ["Si", 0.5, 0.5, 0.2993], ["Si", 0.4, 0.8, 0.2993], ["Si", 0.7, 0.9, 0.2993], ["Si", 0.6, 0.2, 0.2993], ["Si", 0.9, 0.3, 0.2993], ["Si", 0.8, 0.6, 0.2993], ["Si", 0.1, 0.7, 0.2993], ["C", 0.25, 0.25, 0.2619], ["C", 0.35, 0.95, 0.2619], ["C", 0.45, 0.65, 0.2619], ["C", 0.55, 0.35, 0.2619], ["C", 0.65, 0.05, 0.2619], ["C", 0.75, 0.75, 0.2619], ["C", 0.85, 0.45, 0.2619], ["C", 0.95, 0.15, 0.2619], ["C", 0.05, 0.85, 0.2619], ["C", 0.15, 0.55, 0.2619], ["Si", 0.1, 0.2, 0.2245], ["Si", 0.2, 0.9, 0.2245], ["Si", 0.3, 0.6, 0.2245], ["Si", 0.4, 0.3, 0.2245], ["Si", 0.5, 1.0, 0.2245], ["Si", 0.6, 0.7, 0.2245], ["Si", 0.7, 0.4, 0.2245], ["Si", 0.8, 0.1, 0.2245], ["Si", 0.9, 0.8, 0.2245], ["Si", 1.0, 0.5, 0.2245], ["C", 0.15, 0.05, 0.1871], ["C", 0.45, 0.15, 0.1871], ["C", 0.35, 0.45, 0.1871], ["C", 0.65, 0.55, 0.1871], ["C", 0.55, 0.85, 0.1871], ["C", 0.85, 0.95, 0.1871], ["C", 0.75, 0.25, 0.1871], ["C", 0.05, 0.35, 0.1871], ["C", 0.95, 0.65, 0.1871], ["C", 0.25, 0.75, 0.1871], ["Si", 0.0, 0.0, 0.1497], ["Si", 0.3, 0.1, 0.1497], ["Si", 0.2, 0.4, 0.1497], ["Si", 0.5, 0.5, 0.1497], ["Si", 0.4, 0.8, 0.1497], ["Si", 0.7, 0.9, 0.1497], ["Si", 0.6, 0.2, 0.1497], ["Si", 0.9, 0.3, 0.1497], ["Si", 0.8, 0.6, 0.1497], ["Si", 0.1, 0.7, 0.1497], ["C", 0.25, 0.25, 0.1122], ["C", 0.35, 0.95, 0.1122], ["C", 0.45, 0.65, 0.1122], ["C", 0.55, 0.35, 0.1122], ["C", 0.65, 0.05, 0.1122], ["C", 0.75, 0.75, 0.1122], ["C", 0.85, 0.45, 0.1122], ["C", 0.95, 0.15, 0.1122], ["C", 0.05, 0.85, 0.1122], ["C", 0.15, 0.55, 0.1122], ["Si", 0.1012, 0.2014, 0.0747], ["Si", 0.2009, 0.8964, 0.0772], ["Si", 0.2968, 0.5962, 0.0737], ["Si", 0.3993, 0.2996, 0.0749], ["Si", 0.5004, 0.0007, 0.0765], ["Si", 0.6006, 0.7022, 0.0748], ["Si", 0.7027, 0.4064, 0.0733], ["Si", 0.799, 0.1062, 0.0764], ["Si", 0.8965, 0.8019, 0.0752], ["Si", 0.9986, 0.5013, 0.0709], ["C", 0.1532, 0.0447, 0.041], ["C", 0.4528, 0.1488, 0.0385], ["C", 0.3474, 0.4439, 0.0338], ["C", 0.6517, 0.5585, 0.0335], ["C", 0.549, 0.8541, 0.0384], ["C", 0.8475, 0.9584, 0.0401], ["C", 0.7523, 0.2552, 0.0364], ["C", 0.0538, 0.3479, 0.0314], ["C", 0.9399, 0.657, 0.0335], ["C", 0.2471, 0.7497, 0.0383], ["Si", 0.0023, 0.9998, 0.0059], ["Si", 0.3067, 0.0761, 0.005], ["Si", 0.215, 0.3653, 0.9914], ["Si", 0.4982, 0.5037, 0.0003], ["Si", 0.4, 0.7948, 0.003], ["Si", 0.6937, 0.9266, 0.0038], ["Si", 0.5987, 0.2091, 0.0018], ["Si", 0.9032, 0.2811, 0.9962], ["Si", 0.7837, 0.6404, 0.9909], ["Si", 0.0908, 0.723, 0.0008], ["Dy", 0.4399, 0.9551, 0.8384], ["O", 0.062, 0.3461, 0.7562], ["O", 0.6241, 0.2713, 0.6866], ["O", 0.5742, 0.2445, 0.867], ["Y", 0.933, 0.8207, 0.558], ["O", 0.0073, 0.7056, 0.8572], ["Dy", 0.3595, 0.3131, 0.8752], ["O", 0.8137, 0.9062, 0.8024], ["O", 0.5515, 0.3557, 0.9717], ["Dy", 0.0228, 0.9345, 0.6895], ["O", 0.5122, 0.7955, 0.7836], ["O", 0.0444, 0.6388, 0.5891], ["O", 0.7855, 0.258, 0.4743], ["O", 0.0479, 0.3526, 0.4732], ["O", 0.124, 0.6235, 0.9605], ["O", 0.2388, 0.6524, 0.7691], ["Y", 0.0842, 0.9097, 0.8307], ["Dy", 0.5996, 0.6571, 0.5488], ["O", 0.3511, 0.6444, 0.6785], ["Dy", 0.5141, 0.4872, 0.6695], ["O", 0.866, 0.3284, 0.8553], ["O", 0.2306, 0.1252, 0.8489], ["O", 0.3437, 0.3149, 0.7044], ["O", 0.8825, 0.9559, 0.4749], ["Dy", 0.4353, 0.1245, 0.6596], ["O", 0.7702, 0.6991, 0.5947], ["O", 0.7413, 0.5937, 0.8364], ["O", 0.4736, 0.8092, 0.591], ["Dy", 0.53, 0.2902, 0.761], ["Y", 0.4213, 0.5945, 0.8078], ["O", 0.5716, 0.1959, 0.5088], ["O", 0.5054, 0.4846, 0.5939], ["O", 0.4806, 0.8318, 0.4903], ["O", 0.145, 0.9724, 0.759], ["O", 0.1406, 0.9087, 0.5693], ["O", 0.3211, 0.4366, 0.4723], ["Dy", 0.0349, 0.2497, 0.8965], ["Dy", 0.8902, 0.6204, 0.6557], ["O", 0.7443, 0.8015, 0.9714], ["Dy", 0.1819, 0.5261, 0.7154], ["O", 0.8946, 0.5513, 0.741], ["Dy", 0.8132, 0.1669, 0.6232], ["Y", 0.6634, 0.8498, 0.6407], ["O", 0.4348, 0.0796, 0.7723], ["O", 0.8673, 0.3447, 0.9472], ["O", 0.6479, 0.0669, 0.9746], ["Y", 0.4996, 0.0017, 0.5471], ["O", 0.8859, 0.9454, 0.6199], ["Dy", 0.346, 0.8432, 0.7286], ["Dy", 0.9913, 0.4358, 0.5597], ["O", 0.2595, 0.2027, 0.9733], ["Y", 0.8582, 0.3264, 0.7204], ["O", 0.2159, 0.405, 0.9373], ["Dy", 0.2066, 0.6155, 0.8943], ["Dy", 0.2231, 0.1959, 0.7728], ["Dy", 0.4128, 0.3464, 0.5456], ["O", 0.8192, 0.8367, 0.7057], ["Dy", 0.9663, 0.5034, 0.8158], ["O", 0.4397, 0.5229, 0.8796], ["O", 0.6693, 0.637, 0.6793], ["O", 0.3532, 0.9373, 0.9751], ["O", 0.8856, 0.1167, 0.6959], ["O", 0.7777, 0.5889, 0.938], ["O", 0.7379, 0.2055, 0.7759], ["O", 0.6315, 0.9342, 0.8741], ["O", 0.537, 0.945, 0.6954], ["O", 0.2843, 0.8041, 0.855], ["Dy", 0.7146, 0.6812, 0.7556], ["O", 0.0862, 0.7134, 0.6787], ["O", 0.8991, 0.3969, 0.6451], ["O", 0.045, 0.8685, 0.975], ["O", 0.364, 0.1523, 0.5887], ["O", 0.1352, 0.4282, 0.8573], ["O", 0.9657, 0.1326, 0.9745], ["O", 0.6181, 0.0619, 0.6101], ["Y", 0.1556, 0.1273, 0.5545], ["O", 0.5376, 0.5069, 0.4983], ["O", 0.3584, 0.3632, 0.8024], ["O", 0.5634, 0.5101, 0.755], ["O", 0.9553, 0.0446, 0.8749], ["O", 0.7903, 0.5535, 0.5085], ["O", 0.1253, 0.0489, 0.4727], ["O", 0.4458, 0.6511, 0.9744], ["O", 0.2369, 0.7452, 0.4733], ["Dy", 0.245, 0.7648, 0.6174], ["O", 0.2558, 0.9534, 0.6666], ["O", 0.9511, 0.2135, 0.5675], ["Y", 0.7584, 0.1106, 0.8464], ["Y", 0.6911, 0.43, 0.8915], ["O", 0.9803, 0.6671, 0.4755], ["O", 0.3379, 0.1248, 0.4997], ["Dy", 0.7906, 0.7748, 0.8773], ["Dy", 0.7147, 0.0063, 0.7405], ["O", 0.1935, 0.3615, 0.5553], ["O", 0.7044, 0.8679, 0.5176]]}, "structure_after_r2scan": {"lattice_angstrom": [[8.708, 4.354, 0.0], [-4.354, 8.708, 0.0], [0.0, 0.0, 29.094]], "sites_fractional": [["Si", 0.9966, 0.9997, 0.4408], ["Si", 0.2754, 0.092, 0.4502], ["Si", 0.1873, 0.3953, 0.4433], ["Si", 0.4729, 0.4897, 0.4494], ["Si", 0.3865, 0.7961, 0.4475], ["Si", 0.714, 0.8921, 0.4634], ["Si", 0.6301, 0.208, 0.4573], ["Si", 0.9111, 0.3021, 0.4431], ["Si", 0.8323, 0.5979, 0.4572], ["Si", 0.1099, 0.7045, 0.4429], ["C", 0.2457, 0.2438, 0.4107], ["C", 0.3443, 0.9509, 0.4122], ["C", 0.4453, 0.6458, 0.4123], ["C", 0.5506, 0.3459, 0.4153], ["C", 0.6511, 0.0465, 0.4197], ["C", 0.7504, 0.7435, 0.4199], ["C", 0.8551, 0.4557, 0.4118], ["C", 0.9514, 0.1516, 0.4072], ["C", 0.052, 0.85, 0.4073], ["C", 0.1489, 0.5493, 0.4084], ["Si", 0.1005, 0.1987, 0.3716], ["Si", 0.2012, 0.9013, 0.3722], ["Si", 0.3006, 0.5989, 0.3727], ["Si", 0.4019, 0.2962, 0.3753], ["Si", 0.5019, 0.0009, 0.3777], ["Si", 0.6017, 0.6981, 0.3775], ["Si", 0.6994, 0.4022, 0.3759], ["Si", 0.795, 0.098, 0.3752], ["Si", 0.8955, 0.7974, 0.3752], ["Si", 0.9988, 0.5016, 0.3725], ["C", 0.15, 0.05, 0.3367], ["C", 0.45, 0.15, 0.3367], ["C", 0.35, 0.45, 0.3367], ["C", 0.65, 0.55, 0.3367], ["C", 0.55, 0.85, 0.3367], ["C", 0.85, 0.95, 0.3367], ["C", 0.75, 0.25, 0.3367], ["C", 0.05, 0.35, 0.3367], ["C", 0.95, 0.65, 0.3367], ["C", 0.25, 0.75, 0.3367], ["Si", 0.0, 0.0, 0.2993], ["Si", 0.3, 0.1, 0.2993], ["Si", 0.2, 0.4, 0.2993], ["Si", 0.5, 0.5, 0.2993], ["Si", 0.4, 0.8, 0.2993], ["Si", 0.7, 0.9, 0.2993], ["Si", 0.6, 0.2, 0.2993], ["Si", 0.9, 0.3, 0.2993], ["Si", 0.8, 0.6, 0.2993], ["Si", 0.1, 0.7, 0.2993], ["C", 0.25, 0.25, 0.2619], ["C", 0.35, 0.95, 0.2619], ["C", 0.45, 0.65, 0.2619], ["C", 0.55, 0.35, 0.2619], ["C", 0.65, 0.05, 0.2619], ["C", 0.75, 0.75, 0.2619], ["C", 0.85, 0.45, 0.2619], ["C", 0.95, 0.15, 0.2619], ["C", 0.05, 0.85, 0.2619], ["C", 0.15, 0.55, 0.2619], ["Si", 0.1, 0.2, 0.2245], ["Si", 0.2, 0.9, 0.2245], ["Si", 0.3, 0.6, 0.2245], ["Si", 0.4, 0.3, 0.2245], ["Si", 0.5, 1.0, 0.2245], ["Si", 0.6, 0.7, 0.2245], ["Si", 0.7, 0.4, 0.2245], ["Si", 0.8, 0.1, 0.2245], ["Si", 0.9, 0.8, 0.2245], ["Si", 1.0, 0.5, 0.2245], ["C", 0.15, 0.05, 0.1871], ["C", 0.45, 0.15, 0.1871], ["C", 0.35, 0.45, 0.1871], ["C", 0.65, 0.55, 0.1871], ["C", 0.55, 0.85, 0.1871], ["C", 0.85, 0.95, 0.1871], ["C", 0.75, 0.25, 0.1871], ["C", 0.05, 0.35, 0.1871], ["C", 0.95, 0.65, 0.1871], ["C", 0.25, 0.75, 0.1871], ["Si", 0.0, 0.0, 0.1497], ["Si", 0.3, 0.1, 0.1497], ["Si", 0.2, 0.4, 0.1497], ["Si", 0.5, 0.5, 0.1497], ["Si", 0.4, 0.8, 0.1497], ["Si", 0.7, 0.9, 0.1497], ["Si", 0.6, 0.2, 0.1497], ["Si", 0.9, 0.3, 0.1497], ["Si", 0.8, 0.6, 0.1497], ["Si", 0.1, 0.7, 0.1497], ["C", 0.25, 0.25, 0.1122], ["C", 0.35, 0.95, 0.1122], ["C", 0.45, 0.65, 0.1122], ["C", 0.55, 0.35, 0.1122], ["C", 0.65, 0.05, 0.1122], ["C", 0.75, 0.75, 0.1122], ["C", 0.85, 0.45, 0.1122], ["C", 0.95, 0.15, 0.1122], ["C", 0.05, 0.85, 0.1122], ["C", 0.15, 0.55, 0.1122], ["Si", 0.1011, 0.2009, 0.0744], ["Si", 0.201, 0.8965, 0.077], ["Si", 0.297, 0.5963, 0.0735], ["Si", 0.399, 0.2995, 0.0745], ["Si", 0.5007, 0.0003, 0.0764], ["Si", 0.6009, 0.7016, 0.0745], ["Si", 0.7029, 0.4059, 0.0732], ["Si", 0.7993, 0.1055, 0.0761], ["Si", 0.897, 0.8011, 0.0747], ["Si", 0.999, 0.5009, 0.0706], ["C", 0.1533, 0.0446, 0.0411], ["C", 0.453, 0.1482, 0.0389], ["C", 0.3467, 0.444, 0.0336], ["C", 0.6523, 0.5574, 0.0336], ["C", 0.5492, 0.8537, 0.0386], ["C", 0.8477, 0.9578, 0.0402], ["C", 0.7522, 0.2543, 0.0365], ["C", 0.0529, 0.3469, 0.0315], ["C", 0.9418, 0.6558, 0.033], ["C", 0.2482, 0.7501, 0.0387], ["Si", 0.0025, 0.999, 0.0059], ["Si", 0.3072, 0.0762, 0.0052], ["Si", 0.2126, 0.3649, 0.9913], ["Si", 0.4984, 0.5032, 0.0004], ["Si", 0.4006, 0.7947, 0.0029], ["Si", 0.6941, 0.9249, 0.0038], ["Si", 0.5985, 0.2078, 0.002], ["Si", 0.9025, 0.2801, 0.9962], ["Si", 0.7849, 0.6389, 0.9905], ["Si", 0.0939, 0.7221, 0.0004], ["Dy", 0.4458, 0.9459, 0.8358], ["O", 0.0709, 0.3371, 0.755], ["O", 0.6302, 0.2598, 0.6864], ["O", 0.581, 0.2435, 0.8664], ["Y", 0.939, 0.8087, 0.5575], ["O", 0.0132, 0.6985, 0.855], ["Dy", 0.363, 0.3023, 0.8741], ["O", 0.8121, 0.8962, 0.8019], ["O", 0.5513, 0.3541, 0.9723], ["Dy", 0.0286, 0.9233, 0.69], ["O", 0.5137, 0.7851, 0.7823], ["O", 0.0516, 0.63, 0.59], ["O", 0.7841, 0.258, 0.474], ["O", 0.0482, 0.3521, 0.4737], ["O", 0.1372, 0.6271, 0.9602], ["O", 0.2426, 0.6377, 0.7681], ["Y", 0.0973, 0.9056, 0.8309], ["Dy", 0.6081, 0.6452, 0.5499], ["O", 0.3565, 0.6319, 0.6775], ["Dy", 0.5201, 0.4757, 0.669], ["O", 0.8691, 0.3279, 0.8548], ["O", 0.2491, 0.1077, 0.846], ["O", 0.3494, 0.3012, 0.7047], ["O", 0.8751, 0.954, 0.474], ["Dy", 0.4417, 0.1128, 0.6597], ["O", 0.779, 0.687, 0.5952], ["O", 0.7435, 0.5889, 0.8348], ["O", 0.4768, 0.7981, 0.5894], ["Dy", 0.5397, 0.2821, 0.7602], ["Y", 0.4243, 0.5844, 0.8072], ["O", 0.5722, 0.1895, 0.5086], ["O", 0.5146, 0.4732, 0.5936], ["O", 0.4999, 0.8373, 0.4844], ["O", 0.1552, 0.9597, 0.7583], ["O", 0.1467, 0.8977, 0.5676], ["O", 0.3218, 0.4355, 0.4728], ["Dy", 0.0337, 0.2512, 0.8974], ["Dy", 0.8976, 0.6104, 0.656], ["O", 0.7434, 0.7989, 0.972], ["Dy", 0.1881, 0.5124, 0.7137], ["O", 0.8973, 0.54, 0.74], ["Dy", 0.8203, 0.1518, 0.6232], ["Y", 0.6694, 0.8383, 0.6404], ["O", 0.4495, 0.072, 0.7702], ["O", 0.8663, 0.3418, 0.9468], ["O", 0.6474, 0.0654, 0.9751], ["Y", 0.505, 0.9939, 0.5473], ["O", 0.8951, 0.934, 0.6202], ["Dy", 0.3483, 0.8268, 0.7268], ["Dy", 0.9955, 0.4241, 0.562], ["O", 0.2637, 0.2038, 0.9736], ["Y", 0.8677, 0.315, 0.7198], ["O", 0.2024, 0.3994, 0.9369], ["Dy", 0.2089, 0.6064, 0.8926], ["Dy", 0.2341, 0.1861, 0.7709], ["Dy", 0.4158, 0.3386, 0.545], ["O", 0.8226, 0.8261, 0.7051], ["Dy", 0.9724, 0.497, 0.814], ["O", 0.4349, 0.5153, 0.8796], ["O", 0.6755, 0.6251, 0.6783], ["O", 0.3533, 0.9375, 0.9755], ["O", 0.8893, 0.1043, 0.6958], ["O", 0.7806, 0.5864, 0.9379], ["O", 0.7474, 0.1971, 0.7751], ["O", 0.6359, 0.933, 0.8729], ["O", 0.5402, 0.93, 0.6943], ["O", 0.2912, 0.7932, 0.8537], ["Dy", 0.7167, 0.6715, 0.7543], ["O", 0.0935, 0.704, 0.6796], ["O", 0.9113, 0.3867, 0.6447], ["O", 0.0451, 0.8674, 0.9755], ["O", 0.371, 0.1441, 0.5888], ["O", 0.1403, 0.4169, 0.8553], ["O", 0.9658, 0.1319, 0.9746], ["O", 0.6238, 0.0501, 0.6102], ["Y", 0.1614, 0.1166, 0.5553], ["O", 0.5396, 0.503, 0.4984], ["O", 0.3659, 0.3518, 0.8021], ["O", 0.5645, 0.503, 0.7533], ["O", 0.9635, 0.045, 0.8727], ["O", 0.7938, 0.5503, 0.5084], ["O", 0.1232, 0.0472, 0.473], ["O", 0.448, 0.6513, 0.9749], ["O", 0.2436, 0.7466, 0.4732], ["Dy", 0.249, 0.7557, 0.6167], ["O", 0.2601, 0.9421, 0.6652], ["O", 0.9571, 0.2013, 0.5678], ["Y", 0.7632, 0.1072, 0.8456], ["Y", 0.6954, 0.4283, 0.8908], ["O", 0.9827, 0.6682, 0.4761], ["O", 0.3386, 0.1187, 0.4999], ["Dy", 0.7949, 0.7729, 0.8728], ["Dy", 0.7163, 0.997, 0.74], ["O", 0.1972, 0.3524, 0.5571], ["O", 0.7098, 0.8597, 0.5203]]}, "definitions": "The barrier for holes is the channel's valence edge less the insulator's, and that for electrons is the insulator's conduction edge less the channel's. By our own rule, the glass's valence edge passes over one filled level for every 20 anions, which in oxides usually puts it 0.2 to 0.7 eV under the highest, and with nitrogen can put it further. Its conduction edge passes over up to as many empty levels that are spread over fewer than ten atoms.", "run_times": ["r²SCAN and HSE06 on the channel's crystal in our DFT code (8 atoms): 9 s on 16 vCPUs (AMD EPYC).", "melt, quench and vibrations of the glass with PET-MAD, 6 runs (100 atoms): 1,499 to 1,558 s each on 4 vCPUs (AMD EPYC).", "r²SCAN relaxation of the glass in our DFT code, 6 runs (100 atoms): 156 to 472 s each on 16 vCPUs (Intel Xeon).", "levels of the glass in our DFT code, once with HSE06 and twice with dielectric-dependent PBE0, 6 runs (100 atoms): 427 to 939 s each on 16 vCPUs (Intel Xeon).", "melt and quench of the insulator on the channel with PET-MAD, 10 runs (225 atoms): 623 to 1,046 s each on 16 vCPUs (AMD EPYC, Intel Xeon).", "r²SCAN relaxation of the stack in our DFT code, 10 runs (225 atoms): 120 to 270 s each on 16 vCPUs (AMD EPYC, Intel Xeon)."]}